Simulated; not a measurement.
{"formula": "YH3", "space_group": "P6_3cm", "property": "elastic stiffness", "method": {"name": "r²SCAN, from the stresses under strains of about 1% with the atoms relaxed, at 0 K", "program": "dft", "known_error": "In our tests of r²SCAN on semiconductors and insulators without moments, the bulk modulus was typically 6% from the measured one (167 crystals), and the shear modulus 4%, mostly too high (57). The strained cells have tetrahedra with Blöchl's correction."}, "notes": ["The constants are the independent ones, in Voigt's notation, with x along a and y in the plane of a and b.", "The first three moduli are a polycrystal's, as Hill's means of Reuss's and Voigt's bounds, and they give the sound speeds and the Debye temperature. The hydrostatic bulk modulus is a single crystal's, in the limit of zero pressure. The minimum conductivity is Cahill's estimate of what vibrations alone would carry in the same solid fully disordered, at high temperature, and isn't the crystal's.", "An elastically stable crystal can still have unstable vibrations."], "caution": "The crystal's structure or ground state is in some doubt; see the notes after the results.", "structure": {"cell": {"a": 6.331, "c": 6.607}, "sites": [["Y", "6c", 0.3292, 0, 0], ["H", "2a", 0, 0, 0.0651], ["H", "4b", "1/3", "2/3", 0.4545], ["H", "6c", 0.3001, 0, 0.3403], ["H", "6c", 0.3571, 0, 0.6586]], "relaxed_in": "r²SCAN", "starting_structure": "a calculated one from the Materials Project"}, "values": {"bulk_modulus_GPa": 81.4, "shear_modulus_GPa": 58.0, "young_modulus_GPa": 141, "poisson_ratio": 0.21, "elastically_stable": true, "elastic_constants_GPa": {"C11": 190, "C12": 53.2, "C13": 19.5, "C33": 173, "C44": 40.7}, "density_g_per_cm3": 3.99, "hydrostatic_bulk_modulus_GPa": 80.8, "bulk_modulus_bounds_GPa": [80.8, 81.9], "shear_modulus_bounds_GPa": [55.4, 60.7], "universal_anisotropy_index": 0.49, "bulk_over_shear_modulus": 1.4, "young_moduli_along_x_y_z_GPa": [174, 174, 170], "linear_compressibilities_along_x_y_z_per_TPa": [3.72, 3.72, 4.93], "longitudinal_sound_speed_km_per_s": 6.3, "transverse_sound_speed_km_per_s": 3.81, "mean_sound_speed_km_per_s": 4.21, "debye_temperature_K": 591, "minimum_lattice_thermal_conductivity_W_per_m_K": 1.7}, "measured": ["Measured on YH3 (hexagonal (hcp metal sublattice), P-3c1): bulk modulus 71.9 GPa (pressure derivative 5.0, equation of state fit).", "Measured on YH3 (P-3c1): bulk modulus 77.5 GPa.", "Measured on YH3 (hexagonal close-packed): density 3.946 g/cm³ (X-ray density).", "Measured on YH3 (hexagonal, P-3c1): density 3.946 g/cm³."], "ground_state": {"method": "r²SCAN", "program": "dft", "energy_above_hull_meV_per_atom": 0, "magnetic_order": "none"}, "notes_on_the_results": {"notes": ["The remaining notes are on the crystal's structure and ground state.", "In r²SCAN, a gap as narrow as this crystal's is often half the real one, or less."]}, "run_times": {"this_property": ["r²SCAN relaxation in a fixed cell for the elastic constants, 4 runs (24 atoms, 1,210 k-points): from 12 s (3 steps) to 65 s (5 steps) on 16 vCPUs, summing to 2.4 min."]}}